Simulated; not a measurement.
{"formula": "K4AgF5", "space_group": "I4/m", "property": "refractive index and optical absorption", "method": {"name": "r²SCAN by independent particles, moved to HSE06's gap, without excitons, local fields, phonons or spin–orbit coupling", "program": "dft", "known_error": "In our tests on 54 crystals with direct gaps over 1.2 eV, it missed the refractive index measured below the gap by 3% on average, while Abbe numbers were about a quarter too high, and absorption near the edge was often only half the measured."}, "notes": ["The onsets rest on HSE06's gap, which is too narrow in such halides, and leave out excitons, which lower a real edge and so take back part of that error. In our tests on five, that gap lay from 1.5 eV under the measured edge of absorption to 0.3 above it.", "The remaining notes are on the crystal's structure and ground state.", "r²SCAN puts Cu's and Ag's filled d levels too high, so such a compound's gap is typically 1 to 2 eV too narrow, and can close."], "caution": "Some of these results are doubtful; see the notes after them.", "values": {"refractive_index_at_long_wavelengths": 1.46, "electronic_permittivity": 2.14, "refractive_index_at_589_nm": 1.47, "refractive_index_at_589_nm_by_polarisation": {"across c": 1.47, "along c": 1.48}, "birefringence_at_long_wavelengths": 0.008, "birefringence_at_589_nm": 0.01, "abbe_number": 71, "onset_of_direct_absorption_at_1_per_μm_eV": 5.68, "onset_above_band_gap_eV": 0.89, "onset_of_direct_absorption_at_10_per_μm_eV": 7.64, "direct_absorption_at_589_nm_per_μm": 0, "efficiency_of_an_ideal_solar_cell_0.5_μm_thick_by_direct_absorption_percent": 0.0}, "structure": {"cell": {"a": 8.242, "c": 5.258}, "sites": [["K", "8h", 0.2037, 0.4009, 0], ["Ag", "2a", 0, 0, 0], ["F", "2b", 0, 0, 0.5], ["F", "8h", 0.0931, 0.7122, 0]], "relaxed_in": "r²SCAN", "starting_structure": "a calculated one from the Alexandria database"}, "ground_state": {"method": "r²SCAN", "program": "dft", "energy_above_hull_meV_per_atom": 19, "magnetic_order": "none"}, "notes_on_the_results": {"notes": ["Every transition is moved up by 1.50 eV, which makes the least direct gap 4.91 eV, as in HSE06. The band gap in HSE06 is 4.79 eV, and without phonons nothing is absorbed between the two.", "The transition across r²SCAN's least direct gap, at Γ, is forbidden or nearly so: its Kane energy 2|p|²/m is under 0.01 eV. The first transition at that point whose mean Kane energy is 1 eV or more lies 2.13 eV higher.", "Direct absorption that is under 1 per μm, but can still matter in a thick piece, begins at the least direct gap of 4.91 eV.", "Some polarisation reaches 1 per μm at 5.64 eV, but from 6.78 to 7.04 eV none does, and only at 7.04 eV do they all. By axis, it is first reached at 7.04 eV across c and 5.64 eV along c. In between, the strongest absorption falls back to 0.07 per μm, at 6.96 eV.", "Up to 12 eV, the mean ε₂, smoothed by 0.1 eV, has peaks of 0.33 at 6.5 eV, 1.3 at 8.4 eV, 1.2 at 10.7 eV and 1.3 at 11.7 eV.", "A weaker band lies below the main absorption, and the onset at 1 per μm may be either's."]}, "run_times": {"this_property": ["HSE06 single point with band energies (10 atoms, 45 k-points, bands at 4 k-points): 9 s on 16 vCPUs (Intel Xeon).", "r²SCAN single point with independent-particle optics (10 atoms, 96 k-points, 48-point k-mesh for the optics, 81 bands, k·p interpolation between the k-points): 34 s on 4 vCPUs (Intel Xeon).", "r²SCAN single point with independent-particle optics (10 atoms, 96 k-points, 1 k-point for the optics, 18 empty bands): 13 s on 4 vCPUs (Intel Xeon).", "Together these used 5.5 vCPU-minutes."]}}